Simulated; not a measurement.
{"property": "migration barrier of a dopant or an impurity", "host": "GeO2", "host_structure": "rutile", "guest": "Ta", "defect": "interstitial Ta", "charge": 3, "unpaired_electrons": 0, "choice_of_charge": "A rough first look in r²SCAN tried the charges +5, +4, +3 and +2. This one was taken as the lowest of those over part of the gap. It needn't be the stable one at a given Fermi level.", "definition": "The highest point of the lowest path that was found on which the guest can travel without end in at least one direction, counted from the defect's lowest form (a form is a relaxed local minimum), at a fixed charge and spin. As for diffusion in equilibrium, the path needn't pass through that form, though a guest that starts there has to get out of it first. The guest may take a host atom's site while that atom stays beside it (within 3.3 Å for the lowest form, unless the path has a lower one, and about 4.7 Å on the way, or 0.3 Å more in the larger cell). It leaves out the energy to form the defect, and any trapping at others.", "method": "Plane-wave PAW DFT in our DFT code, on the host's r²SCAN lattice, with the supercell fixed and all atoms free. Forms were relaxed from many starts and joined by climbing-image elastic bands, in r²SCAN at 420 eV, in 96 sites with one mean-value k-point. The search then went on from its low forms and hops in 288 sites with one mean-value k-point. In all it took 135 relaxations and 118 bands in r²SCAN. r²SCAN's barrier is from single points on the deciding structures, at 520 eV with 2×2×2 k-points. HSE06's adds to each of those the change from r²SCAN to HSE06 in the 96-site cell, where both relaxed the forms and the bands. HSE06 had no search of its own. The barrier has no spin polarisation. Single points at 420 eV, with the searches' k-points, then tested the lowest form and the highest saddle against r²SCAN's triplet and, if that lay under 2.5 eV above, against a start with opposite spins. Warnings about magnetism can come from those. A charged cell has a uniform background, and no correction, which would nearly cancel in a barrier. There is no zero-point, thermal, spin–orbit or added dispersion term.", "known_errors": "Against measured barriers of interstitials, r²SCAN missed 13 in covalent semiconductors, mostly silicon, by 0.11 eV on average (at worst 0.75 too low); 5 of H, Li and He in TiO₂, SnO₂ and In₂O₃ by 0.42 eV on average (at worst 1.15 too low); and 10 loosely measured ones, most in nitrides, by 0.43 eV on average (at worst 1.15 too low). HSE06 did about as well. None was of a halogen or in HfO₂, ZrO₂ or Al₂O₃, and a measured barrier can include trapping or be along a harder direction. The search can miss a lower form or path. A second one, with other random starts and twice the effort, moved 3 of 97 barriers by over 0.1 eV. VASP, on the same structures, came within 0.02 eV of 18 r²SCAN barriers of closed-shell defects in hosts with a gap, on average, and 0.11 at worst.", "migration_barrier_eV": {"r2SCAN": 2.9, "HSE06": 2.96}, "r2SCAN_barrier_is_for_travel": "along [0 0 1]", "directions": {"about": "These are r²SCAN's as relaxed, and those by extent count from form A. Directions and planes are in the conventional cell, and stand for their equivalents, which together may span more dimensions than one path does. All but the lowest had a lighter search, and so are upper bounds.", "r2SCAN_barriers_by_extent_of_travel_eV": {"along [0 0 1]": 2.9, "in all three dimensions": 2.96}, "if_it_never_rests_on_a_host_site": {"r2SCAN_barrier_eV": 1.63, "from_a_form_whose_r2SCAN_energy_is_eV": 1.27, "which_is": "Ta between the sites. Nearest to the guest are 4 O at 1.89 to 2.01 Å and 2 O at 2.27 Å."}}, "path": {"about": "Structures and energies here are r²SCAN's as relaxed, before the final single points, and energies count from form A. A letter stands for all of a form's copies by symmetry, and a hop may be taken either way. Up to five of the lowest forms are listed, with those on the path. Other atoms than those named may lie well off their sites.", "forms": {"A": {"r2SCAN_energy_eV": 0.0, "is": "Ta on a site of Ge, with a displaced Ge atom 3.2 Å from it. Nearest to the guest are 6 O at 1.93 to 1.99 Å."}, "B": {"r2SCAN_energy_eV": 1.27, "is": "Ta between the sites. Nearest to the guest are 4 O at 1.89 to 2.01 Å and 2 O at 2.27 Å."}, "C": {"r2SCAN_energy_eV": 1.95, "is": "Ta on a site of Ge, with a displaced Ge atom 2.4 Å from it. Nearest to the guest are 6 O at 1.94 to 2.16 Å and 1 Ge at 2.41 Å."}, "D": {"r2SCAN_energy_eV": 2.27, "is": "Ta on a site of Ge, with a displaced Ge atom 2.5 Å from it. Nearest to the guest are 6 O at 1.95 to 2.17 Å."}, "E": {"r2SCAN_energy_eV": 2.32, "is": "Ta between the sites. Nearest to the guest are 4 O at 1.89 to 1.97 Å and 1 O at 2.18 Å."}}, "hops": [{"hop": 1, "between": ["E", "B"], "largest_moves": "O by 0.9 Å", "r2SCAN_energies_along_it_eV": [2.32, 2.9, 2.06, 1.45, 1.27], "is_the_highest": true}, {"hop": 2, "between": ["E", "B"], "largest_moves": "Ta by 1.4 Å", "r2SCAN_energies_along_it_eV": [2.32, 2.74, 2.26, 1.63, 1.27]}], "a_sequence_of_hops_that_repeats": [1, 2], "at_the_highest_saddle": "Nearest to the guest are 4 O at 1.81 to 2.01 Å and 1 O at 2.24 Å.", "r2SCAN_top_of_the_lowest_path_found_that_passes_through_A_as_relaxed_eV": 2.96, "in_HSE06": "Its value is from another path than this one, which comes close in r²SCAN."}, "r2SCAN_as_relaxed_by_sites_in_the_supercell_eV": {"96": 2.79, "288": 2.9, "96, for the larger cell's form and saddle": 2.92}, "structures": {"about": "The cells are the host's r²SCAN ones. The atoms are those within 4.5 Å of the guest, in Å from it, as r²SCAN relaxed them. The saddle needn't lie beside the lowest form.", "space_group": "P4_2/mnm (136)", "conventional_cell_ang": [[4.41, 0.0, 0.0], [0.0, 4.41, 0.0], [0.0, 0.0, 2.87]], "supercell_ang": [[8.821, 8.821, 8.609], [8.821, -8.821, -8.609], [-8.821, 8.821, -8.609]], "lowest_form": ["Ta 0.00 0.00 0.00", "O 0.98 0.99 -1.33", "O -0.98 -0.99 -1.33", "O 0.89 0.89 1.48", "O -0.89 -0.89 1.48", "O -1.40 1.41 -0.11", "O 1.40 -1.41 -0.11", "Ge 0.00 0.00 2.89", "Ge 1.12 0.24 -3.00", "Ge -1.12 -0.24 -3.00", "O -1.34 1.34 2.79", "O 1.34 -1.34 2.79", "O 3.10 1.41 -0.06", "O -3.10 -1.41 -0.06", "O 1.37 3.13 -0.03", "O -1.37 -3.13 -0.03", "Ge -2.23 2.23 1.37", "Ge 2.23 -2.23 1.37", "Ge 2.26 2.25 1.40", "Ge -2.26 -2.25 1.40", "Ge 2.26 2.38 -1.45", "Ge -2.26 -2.38 -1.45", "O -1.52 1.48 -2.95", "O 1.52 -1.48 -2.95", "Ge -2.33 2.36 -1.50", "Ge 2.33 -2.36 -1.50", "O -3.54 0.85 1.35", "O 3.54 -0.85 1.35", "O -0.86 3.55 1.35", "O 0.86 -3.55 1.35", "O -3.56 0.88 -1.51", "O -0.87 3.56 -1.51", "O 3.56 -0.88 -1.51", "O 0.87 -3.56 -1.51", "O 2.83 1.20 -2.96", "O -2.83 -1.20 -2.96", "O 3.08 1.36 2.81", "O -3.08 -1.36 2.81", "O 1.36 3.08 2.80", "O -1.36 -3.08 2.80", "O -3.11 3.12 -0.05", "O 3.11 -3.12 -0.05", "Ge -4.42 -0.01 -0.08", "Ge 4.42 0.01 -0.08", "O 0.86 0.86 4.27", "O -0.86 -0.86 4.27", "Ge -0.02 4.45 -0.07", "Ge 0.02 -4.45 -0.07", "O 1.35 3.06 -2.96", "O -1.35 -3.06 -2.96"], "highest_saddle": ["Ta 0.00 0.00 0.00", "O 1.14 0.58 -1.28", "O 0.28 -1.91 0.22", "O 0.63 0.56 1.77", "O -1.60 1.06 0.58", "O -1.71 -1.03 -1.02", "Ge -0.70 2.11 -1.30", "O 0.25 2.64 0.29", "O -1.86 -1.19 1.69", "Ge 2.72 -0.61 0.25", "Ge -0.67 2.04 1.87", "Ge -2.95 -0.36 0.35", "Ge -0.57 -2.77 -1.18", "O 0.30 -1.71 -2.55", "O 2.59 -1.39 -1.33", "O -1.47 1.05 -2.68", "Ge 1.74 -0.40 -2.71", "Ge -0.61 -2.69 1.74", "O 3.11 1.08 0.29", "O 2.51 -1.31 1.84", "Ge 1.58 -0.33 3.15", "O 0.27 -1.73 3.12", "O -1.49 1.06 3.23", "O -1.48 -3.48 0.28", "Ge -2.77 -0.32 -2.59", "O -3.61 0.52 -1.13", "O 0.28 2.76 -2.66", "O -2.01 3.28 -1.15", "O -3.72 0.45 1.78", "O 0.81 0.49 -4.04", "O 3.09 0.96 -2.62", "O 2.49 3.18 -1.16", "O -1.95 3.31 1.74", "Ge -2.77 -0.36 3.18", "O 0.80 -3.99 -1.17", "O 0.28 2.77 3.23", "O 0.78 -3.95 1.71", "Ge 1.65 4.06 0.28", "O 2.49 3.20 1.71", "O 2.97 1.00 3.11", "O -4.11 -1.75 0.28"]}, "warnings_in_any_run_including_those_set_aside": {"cutoff_below_recommended": "The cutoff of 420 eV is below the recommended 500 eV.", "changed_orbitals": "An atom's p, d or f electrons moved to other orbitals or atoms between two SCF runs.", "neb_electronic_states": "The barrier may be based on energies from two different electronic states.", "neb_end_point": "The last end point is at least 0.043 eV higher than another geometry on the same side of the energy maximum, so the barrier from this end point is underestimated.", "lost_moment": "An atom or the cell lost its initial magnetic moment.", "changed_order": "The magnetic order differs from the initial order or from that of an earlier SCF run."}, "run_times": ["a first look at one charge, with several r²SCAN relaxations side by side, in our DFT code (97 atoms): 447 s on 16 vCPUs (AMD EPYC).", "a stretch of the search, which is many r²SCAN relaxations and elastic bands, in our DFT code, 8 runs (97 to 289 atoms): 1,722 to 7,216 s each on 16 vCPUs (AMD EPYC).", "r²SCAN single point, in our DFT code, 2 runs (97 atoms): 15 to 22 s each on 16 vCPUs (AMD EPYC).", "r²SCAN single point, at the higher cutoff and on the finer mesh, in our DFT code, 5 runs (289 atoms): 348 to 388 s each on 16 vCPUs (AMD EPYC).", "relaxations in r²SCAN and then in HSE06, in our DFT code (97 atoms): 109 s on 16 vCPUs (AMD EPYC).", "elastic bands in r²SCAN and then in HSE06, with their ends' relaxations, in our DFT code, 4 runs (97 atoms): 563 to 854 s each on 16 vCPUs (AMD EPYC).", "HSE06 single point, in our DFT code (97 atoms): 63 s on 16 vCPUs (AMD EPYC).", "r²SCAN single points that test a closed shell against spin-polarised states, in our DFT code (289 atoms): 585 s on 16 vCPUs (AMD EPYC).", "r²SCAN and HSE06 single points that test a closed shell against spin-polarised states, in our DFT code, 2 runs (97 atoms): 204 to 336 s each on 16 vCPUs (AMD EPYC)."]}